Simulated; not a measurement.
{"film": "amorphous In–Ga–Zn oxide (In:Ga:Zn = 1:4:1)", "defect": "one H in an oxygen vacancy", "method": "Plane-wave PAW DFT in VASP 6.6.1, with the potentials In_d, Ga_d_GW, Zn, O and H, at 450 eV, in a periodic amorphous cell of about 72 metal atoms, made self-consistent at the one k-point (¼, ¼, ¼). Each run begins with a rough one in PBEsol, which in a charged cell gives a BRMIX warning, as it starts from neutral atoms. Every run is a single point at a structure that r²SCAN relaxed in our DFT code, in a cell that a learned potential had quenched. A defect's structure is a minimum from a search about one site. It needn't be the lowest there, nor its charge the stable one. The cell has one defect for about 100 O, and a uniform background cancels any charge. Its O are matched to the perfect film's by the least movement, which also names any vacant site, and a distance from the defect is from the nearest of that site and its H. r²SCAN and LAK are meta-GGAs, and HSE06 is a screened hybrid. A quadrupole coupling, as NMR sees it, is C_Q = eQV_zz/h, where V_zz is the largest principal value in size of the electric field gradient at the nucleus, with the atoms at rest and no spin. η is that tensor's asymmetry, from 0 to 1, and near 1 the sign of C_Q means little. Q is 2.85783 for ²H, −25.58 for ¹⁷O, 772 for ¹¹⁵In, 107 for ⁷¹Ga and 122 for ⁶⁷Zn, in mb (Pyykkö, Mol. Phys. 116, 1328, 2018), the last good to 8%. The cores are frozen, so their polarisation is left out. The atoms described are any H, any hydroxyl's O, the nearest metal to any H on metal and, where electrons are trapped, the nearby metal or pair of metals whose spheres gain most s electrons in r²SCAN. Beside an H, those must also match the metals that hold the electrons in our DFT code. If that leaves no O or no metal, the most changed one is added, which is that within 4 Å whose 1s level the defect moves most, up or down. In, Ga and Zn count as bonded to O within 2.65, 2.35 and 2.5 Å, and to H within 2.45, 2.2 and 2.25, and H to O within 1.3.", "film's_making": "The film is modelled by 8 cubic, periodic and stoichiometric cells of 174 atoms, with no surface and no hydrogen of their own. A learned potential cooled each from a melt, at 10 K/ps from 1,900 to 700 K, at no pressure. r²SCAN relaxed the cells to zero pressure, though a cube keeps a shear stress of about 1 GPa, and aged them: it put a vacancy (neutral, and +2) or a proton at each O, or a hydride beside each metal atom, relaxed, undid that and relaxed again, and kept any form that was over 0.04 eV lower with no O–O or metal–metal bond. A wider search can still find lower ones. A sputtered or ALD film isn't made so, and its structure may differ.", "known_errors": "Against PySCF's r²SCAN with all electrons in 11 small molecules, the gradients at In, Ga and Zn were on average 10 to 12% too small with the usual potentials, and 2 to 4% with semicore ones, which free the next s and p shells. With either they were about 4% too small at O, and 3% too large at H. In four cells of amorphous InGaZnO₄, semicore potentials raised In's by 10%, Ga's by 9% and Zn's by 4%. No value here is corrected for that. In five defects' cells with the usual potentials, a cutoff of 600 eV or four k-points moved an element's in r²SCAN by under 1% on average. No larger cell was tried, and no second code has repeated a film.", "lab_check": "Against seven measured couplings of Zn, Ga and O in crystalline oxides and hydroxides, r²SCAN's median miss was 20%, which misses our bar of 15%, LAK's 20% and HSE06's 18%. r²SCAN's were 20 to 26% too small at three Ga, 43% at the one Zn, and up to 17% too large at three O. With semicore potentials, which we tried afterwards, its median miss was 18%. We found none at In or H, or in a film.", "series": "Quadrupole couplings: single H atoms in oxygen vacancies in amorphous In–Ga–Zn oxide (In:Ga:Zn = 1:4:1)", "cell": {"name": "cell 2, site 164", "atoms_with_no_defect": "In12 Ga48 Zn12 O102", "side_Å": 12.82, "film's_density_g/cm³": 5.53}, "charge": "−1", "hydrogen_is": "H on metal", "metals_about_the_vacant_site_in_the_perfect_film": "Ga3", "atoms_within_4_Å_of_the_defect_or_described_below,_by_their_numbers_in_this_cell,_xyz_in_Å": "the vacant site: 0.25 0.25 -0.07; H 173: 0.00 0.00 0.00; Ga 52: -1.31 0.42 0.86; Ga 13: -0.02 -0.68 -2.04; Ga 26: 1.41 1.46 1.63; O 79: -0.40 1.55 2.03; O 88: -2.27 -1.19 1.02; Ga 33: 2.17 -1.38 1.23; O 169: 2.95 0.46 0.90; O 144: -1.60 -1.64 -1.79; O 103: -2.61 1.30 -0.15; O 137: 1.09 -2.72 0.39; O 154: 1.29 -0.50 2.69; O 80: 1.80 2.85 0.47; Zn 71: 0.93 1.31 -2.98; Ga 57: -1.90 2.42 -1.40; O 84: 1.13 -2.19 -2.39; O 106: -0.92 3.51 -0.30; O 167: -1.00 1.97 -2.88; Ga 56: -3.03 -1.70 -0.61; O 155: 2.83 0.31 -2.51; O 105: 3.28 -1.67 -0.33; Ga 34: 3.79 0.21 -0.90; Zn 60: 0.85 3.96 -0.80", "about_this_form": ["In r²SCAN this form's highest filled level lies over the conduction edge or within 0.3 eV of it, so in a larger cell the band may take its electrons.", "Its H is bonded as at charge +1, and metals nearby trap the two further electrons. Except in Ga-rich films with no In, such forms nearly always lie over their site's form at +1 in HSE06, even with the Fermi level at the conduction edge."], "nuclei": [{"nucleus": "²H of atom 173", "is": "an H on metal", "neighbours_(and_how_many_O_each_metal_has)": "Ga at 1.62 Å (3 O), Ga at 2.15 Å (2 O); nearest O at 2.58 and 2.76 Å", "C_Q_MHz": {"r²SCAN": 0.059, "LAK": 0.062, "HSE06": 0.06}, "η": {"r²SCAN": 0.27, "LAK": 0.28, "HSE06": 0.28}}, {"nucleus": "¹⁷O of atom 137", "is": "the most changed O within 4 Å", "neighbours_(and_how_many_O_each_metal_has)": "Ga at 1.91 Å (5 O), Ga at 1.98 Å (6 O), In at 2.13 Å (5 O)", "from_the_defect_Å": 2.95, "in_the_perfect_film": "Ga at 1.94 Å (4 O), Ga at 1.96 Å (5 O), In at 2.20 Å (5 O), Ga at 2.28 Å (6 O)", "moved_from_there_Å": 0.34, "in_the_perfect_film_in_r²SCAN": {"C_Q_MHz": 1.52, "η": 0.09}, "C_Q_MHz": {"r²SCAN": 4.61, "LAK": 4.38, "HSE06": 4.76}, "η": {"r²SCAN": 0.35, "LAK": 0.39, "HSE06": 0.3}}, {"nucleus": "⁷¹Ga of atom 52", "is": "the nearest metal to an H on metal", "neighbours": "O at 1.86, 1.87 and 1.88 Å; H at 1.62 Å; nearest metal Ga at 3.01 Å", "from_the_defect_Å": 1.62, "in_the_perfect_film": "O at 1.83, 1.85, 1.87 and 1.92 Å; nearest metal Ga at 2.89 Å", "moved_from_there_Å": 0.15, "in_the_perfect_film_in_r²SCAN": {"C_Q_MHz": -20.4, "η": 0.94}, "C_Q_MHz": {"r²SCAN": 17.8, "LAK": 17.7, "HSE06": 18.3}, "η": {"r²SCAN": 0.63, "LAK": 0.62, "HSE06": 0.63}}, {"nucleus": "⁷¹Ga of atom 13", "is": "a metal with a share of the trapped electrons", "neighbours": "O at 1.86 and 1.94 Å; H at 2.15 Å; nearest metal Zn at 2.40 Å", "from_the_defect_Å": 2.15, "in_the_perfect_film": "O at 1.82, 1.83, 1.84 and 1.94 Å; nearest metal Ga at 2.96 Å", "moved_from_there_Å": 1.19, "s_electrons_gained_in_r²SCAN": 0.27, "in_the_perfect_film_in_r²SCAN": {"C_Q_MHz": 24.0, "η": 0.42}, "C_Q_MHz": {"r²SCAN": 43.6, "LAK": 44.3, "HSE06": 45.0}, "η": {"r²SCAN": 0.92, "LAK": 0.95, "HSE06": 0.95}}, {"nucleus": "⁶⁷Zn of atom 71", "is": "a metal with a share of the trapped electrons", "neighbours": "O at 1.99, 2.05, 2.15 and 2.20 Å; nearest metal Ga at 2.40 Å", "from_the_defect_Å": 3.17, "in_the_perfect_film": "O at 1.94, 1.97, 2.04 and 2.08 Å; nearest metal Ga at 3.20 Å", "moved_from_there_Å": 0.2, "s_electrons_gained_in_r²SCAN": 0.05, "in_the_perfect_film_in_r²SCAN": {"C_Q_MHz": 17.9, "η": 0.85}, "C_Q_MHz": {"r²SCAN": 12.1, "LAK": 12.5, "HSE06": 12.9}, "η": {"r²SCAN": 0.34, "LAK": 0.4, "HSE06": 0.43}}], "other_atoms_within_4_Å": {"columns": "the atom (and its neighbours), its distance from the defect in Å, C_Q in MHz in the perfect film in r²SCAN, the same here in r²SCAN, LAK and HSE06, and η here in r²SCAN", "rows": ["Ga 26 (5 O) 2.39 -19.9 19.6 19.8 20.3 0.86", "O 79 (InGa2) 2.55 6.25 6.48 6.13 6.66 0.36", "O 88 (InGa2) 2.76 5.50 5.71 5.37 5.92 0.39", "Ga 33 (5 O) 2.83 -17.8 16.3 16.4 16.8 0.99", "O 169 (Ga4) 2.88 2.43 2.64 2.55 2.69 0.84", "O 144 (Ga2Zn) 2.91 3.95 4.35 3.99 4.49 0.56", "O 103 (Ga2Zn) 2.92 4.93 5.08 4.83 5.19 0.42", "O 154 (InGa3, was InGa2) 3.03 4.91 5.21 4.95 5.34 0.40", "O 80 (Ga2Zn) 3.07 4.81 5.01 4.68 5.21 0.59", "Ga 57 (4 O) 3.33 22.8 -23.9 -24.0 -25.0 0.83", "O 84 (Ga3) 3.44 5.91 4.72 4.46 4.92 0.38", "O 106 (Ga2Zn) 3.47 5.07 5.06 4.77 5.17 0.58", "O 167 (InGaZn) 3.52 5.31 5.05 4.76 5.30 0.36", "Ga 56 (4 O) 3.53 25.6 20.6 20.5 21.1 0.70", "O 155 (Ga2Zn) 3.55 5.78 5.16 4.91 5.27 0.46", "O 105 (Ga4) 3.60 3.14 2.70 2.55 2.82 0.30", "Ga 34 (5 O) 3.64 8.1 7.2 7.0 7.3 0.70", "Zn 60 (4 O, was 5 O) 3.82 -8.0 -9.4 -9.5 -9.6 0.41"]}, "run_times": ["r²SCAN ground state, with core levels and field gradients, in VASP, 2 runs (174 atoms): 726 to 912 s each on 16 vCPUs (AMD EPYC).", "LAK ground state, with core levels and field gradients, in VASP (174 atoms): 886 s on 16 vCPUs (AMD EPYC).", "HSE06 ground state, with core levels and field gradients, in VASP (174 atoms): 3,443 s on 16 vCPUs (Intel Xeon)."]}